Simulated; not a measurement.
{"formula": "AgNbO3", "space_group": "Cmcm", "property": "lattice thermal conductivity", "of": {"temperature_K": 300}, "method": {"name": "harmonic phonons by finite displacements in r²SCAN", "program": "Our DFT code for the forces and phonopy 4.13 for the interpolation, with our own scripts for the force constants and sums", "known_error": "In our tests of r²SCAN, 11 of 136 crystals with a measured structure had an imaginary mode, and in 7 crystals whose lowest mode was at 20i to 73i cm⁻¹, VASP's lay within 9 cm⁻¹ of it."}, "notes": ["The remaining notes are on the crystal's structure and ground state.", "A real form can lie above another if it is made at high pressure or temperature. DFT can also misrank two forms, as r²SCAN puts rutile above anatase, and hcp Co above bcc.", "r²SCAN puts Cu's and Ag's filled d levels too high, so such a compound's gap is typically 0.8 to 1.5 eV too narrow, and can close."], "caution": "Some of these results are doubtful; see the notes after them.", "structure": {"cell": {"a": 7.806, "b": 7.87, "c": 7.886}, "sites": [["Ag", "4c", 0, 0.0041, 0.25], ["Ag", "4c", 0, 0.5061, 0.25], ["Nb", "8d", 0.25, 0.25, 0], ["O", "8e", 0.209, 0, 0], ["O", "8f", 0, 0.2889, 0.0343], ["O", "8g", 0.2154, 0.7436, 0.25]], "relaxed_in": "r²SCAN", "starting_structure": "a calculated one from the Materials Project"}, "values": {"conductivity_W_per_m_K": null}, "ground_state": {"method": "r²SCAN", "program": "our DFT code", "energy_above_hull_meV_per_atom": 25, "magnetic_order": "none"}, "notes_on_the_results": {"notes": ["No conductivity was calculated, since the Boltzmann equation needs every phonon to be real.", "There are imaginary modes at 5 of the 6 wavevectors that were calculated. The lowest calculated mode is 195i cm⁻¹ at Γ. It has 63% of its kinetic energy on O and 36% on Nb, and moves the atoms mostly along b. O moves furthest. So the crystal would distort at 0 K, unless zero-point motion prevents it. Heat can make such a structure stable, which harmonic phonons can't show.", "The remaining notes are on the crystal's structure and ground state.", "The crystal lies 25 meV per atom above another structure of this formula, one built by analogy in space group C2/m.", "Another structure of this formula, a measured one (COD 1100916) in space group Pbcm, lies 9 meV per atom below the crystal."]}, "run_times": {"this_property": ["Our DFT code, r²SCAN single point (20 atoms, 128 k-points): 22 s on 4 vCPUs (AMD EPYC).", "Our DFT code, r²SCAN single point, 82 runs: from 16 s (20 atoms, 128 k-points) to 75 s (40 atoms, 4×4×4 k-mesh) on 16 vCPUs, summing to 55 min.", "Our DFT code, r²SCAN DFPT permittivity and Born charges with their ground state (20 atoms, 96 k-points, further k-points of its own for the field's response): 70 s on 16 vCPUs (AMD EPYC).", "phonopy, phonon spectrum and thermal properties from given force constants (20 atoms): 4 s on 4 vCPUs (AMD EPYC).", "phonopy, phonon density of states from given force constants (20 atoms): 3 s on 4 vCPUs (AMD EPYC).", "Together these used 15 vCPU-hours."]}}